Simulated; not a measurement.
{"formula": "YTaSn", "space_group": "P4/nmm", "property": "Mössbauer parameters", "of": {"nucleus": "119Sn"}, "method": {"name": "r²SCAN", "program": "dft", "known_error": "In our tests its isomer shifts missed 27 measured ones by 0.12 mm/s on average, and its splittings were typically a quarter off, and too large for tin(II)."}, "notes": ["The parameters are for atoms at rest. Velocities are for the γ ray of 23.87 keV. The splitting has the sign of eQVzz, for the excited level's tabulated quadrupole moment Q of −132 mb (Stone, IAEA, INDC(NDS)-0833, 2021).", "The hyperfine field rests on the calculated magnetic order, leaves out its orbital and dipolar parts, and isn't given as a value. At Sb in Pd₂MnSb it was 15% too large (Phys. Rev. C 13, OSTI 7362589).", "The isomer shift is against CaSnO₃ or SnO₂, from the density at the nucleus by a straight line that is fitted to the measured shifts of 27 sites. How well it ranks similar crystals hasn't been tested.", "Spin–orbit coupling is left out, which can move the gradients at and beside Ta and Sn. In our tests it moved some heavy elements' by next to nothing, and Bi's in Bi₂Se₃ by over half.", "The gradients are those of the magnetic state, whose order, uneven filling of the orbitals or slight distortion can give a site a gradient or an asymmetry that the structure's symmetry forbids.", "The remaining notes are on the crystal's structure and ground state.", "r²SCAN can give a metal moments that are too large, or that the real one lacks, and can choose the wrong order."], "values": {"sites": {"Sn": {"isomer_shift_mm_per_s": 1.64, "quadrupole_splitting_mm_per_s": 0.09, "Vzz_1e21_V_per_m2": -1.06, "asymmetry": 0, "Vzz_axis": "along c", "contact_hyperfine_field_T": null}}}, "structure": {"origin_choice": 2, "cell": {"a": 4.179, "c": 8.169}, "sites": [["Y", "2c", 0.25, 0.25, 0.349], ["Ta", "2a", 0.75, 0.25, 0], ["Sn", "2c", 0.25, 0.25, 0.7505]], "relaxed_in": "r²SCAN", "starting_structure": "a calculated one from the Alexandria database"}, "ground_state": {"method": "r²SCAN", "program": "dft", "energy_above_hull_meV_per_atom": 107, "magnetic_order": "ferromagnetic"}, "notes_on_the_results": {"notes": ["At Sn the calculation gives a contact hyperfine field of −10.6 T, counted as positive along the crystal's net spin moment.", "By Löwdin's projections, Sn's valence shell holds 1.30 s and 3.28 p electrons, of which the p orbital along the axis of Vzz holds 1.14 electrons, and the two across it 1.07 each on average. These counts move charge from anions to cations, so they compare only between sites with like neighbours, and to about 0.03 electron. In our tests an imbalance of under 0.2 electron followed the gradient poorly. In a few test crystals an s electron was worth about +3.6 mm/s of shift, and a p electron −0.4."]}, "run_times": {"this_property": ["r²SCAN single point with electric field gradients, 2 runs (6 atoms, spin-polarised): 22 s (2,744 k-points) and 28 s (1,280 k-points) on 16 vCPUs.", "r²SCAN single point (6 atoms, 576 k-points, spin-polarised): 66 s on 4 vCPUs (Intel Xeon).", "Together these used 18 vCPU-minutes."]}}